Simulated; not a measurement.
{"material": "amorphous Ta₇₅Ti₂₅ oxide", "family": "optical oxide films and glasses", "design": {"base": "Ta", "second": "Ti", "second_percent": 25, "third": null, "third_percent": 0, "fourth": null, "fourth_percent": 0}, "nominal_atomic_percent": {"O": 70.37, "Ta": 22.22, "Ti": 7.41}, "method": "One cell of this glass, which learned potentials quenched from the melt and DFT then relaxed. One cell's values scatter about the glass's. Springs kept the hot anions from pairing. So fast a quench leaves more disorder than a real glass has, and the composition may really crystallise or unmix. VASP then calculated the cells in r²SCAN+rVV10 at one k-point, without spin. A cell counts as relaxed if no force is over 0.15 eV/Å. A learned potential proposes how the ions follow a strain or a field, and directions in which it slides are pinned. That can leave one cell's modulus a fifth too high. The moduli are Voigt's averages, an upper bound. Neighbours are counted within 1.32 times the cation's usual distance to its three nearest anions, and their means are over the cations. The mean bond length averages each kind of bond's median. The formation energy is from the elements' crystals and molecules, whose runs had their own cutoff and k-meshes, with no correction. The electrons' responses are plain r²SCAN's. The spectrum is of independent electrons on a finer mesh, with the empty bands raised by HSE06's shift. Tauc's line is fitted where α is 30,000 to 200,000 per cm, and no gap is given where it ends well below the cells' lowest transitions. The index is at 633 nm, from ε∞ in a finite field, with that spectrum's dispersion.", "check_against_measurements": {"summary": "Against measurements on dense films and bulk glasses of oxides and oxynitrides, this method's mean error, and its root-mean-square error in a change, were: density 1% low and 5% (45 cases); Young's modulus 18% low and 21% (29 cases); index 1% high and 3% (34 cases); dielectric constant κ 3% low and 37% (76 cases); Tauc gap 13% low and 23% (31 cases, and 1 with no value). Over amorphous materials of all sorts, they were 1% high and 2% for 50 bond lengths, and 1% high and 13% for 53 coordination numbers. No formation energy or thermal conductivity was compared.", "properties": {"density": {"bar": "met", "least_change_taken_as_resolved": "12%"}, "Young's modulus": {"bar": "missed, with an error in a change of 21% (23% among films), against a bar of 11% and 64% for predicting no change", "least_change_taken_as_resolved": "26%"}, "refractive index": {"bar": "missed, with an error in a change of 4.1% among films, against a bar of 3.5% and 19% for predicting no change", "least_change_taken_as_resolved": "7%"}, "dielectric constant κ": {"bar": "missed, with an error in a change of 37% (45% among films), against a bar of 15% and 90% for predicting no change", "least_change_taken_as_resolved": "57%"}, "Tauc gap": {"bar": "missed, with an error in a change of 23%, against a bar of 9% and 39% for predicting no change", "least_change_taken_as_resolved": "26%"}, "mean bond length": {"bar": "missed, with an error in a change of 2.7% among films, against a bar of 2% and 22% for predicting no change", "least_change_taken_as_resolved": "4%"}, "mean coordination number": {"bar": "missed, with an error in a change of 13% (15% among films), against a bar of 10% and 69% for predicting no change", "least_change_taken_as_resolved": "17%"}}}, "atoms_in_the_cell": {"O": 69, "Ta": 22, "Ti": 7}, "density_g_per_cm3": 7.005, "youngs_modulus_gpa": 97.262, "mean_coordination": 5.69, "mean_bond_length_angstrom": 1.957, "formation_energy_ev_per_atom": -3.082, "static_dielectric_constant": 20.723, "refractive_index": 2.193, "tauc_gap_ev": 4.401, "bulk_modulus_gpa": 87.882, "shear_modulus_gpa": 36.966, "electronic_dielectric_constant": 4.593, "hse06_gap_between_levels_at_gamma_ev": 4.523, "failures": [], "structure_from_the_learned_potential": {"cubic_cell_side_angstrom": 10.918, "positions_angstrom": {"O": [[6.483, 2.423, 5.475], [8.008, 10.583, 1.58], [5.028, 2.513, 2.239], [9.903, 8.421, 9.313], [1.84, 0.448, 4.148], [10.516, 10.224, 7.053], [6.42, 5.377, 2.87], [2.472, 10.345, 6.975], [0.601, 6.849, 3.621], [7.986, 3.78, 9.177], [5.711, 7.386, 0.912], [1.081, 9.065, 5.038], [4.143, 8.391, 10.205], [9.591, 0.722, 4.728], [5.116, 7.778, 8.181], [5.371, 4.884, 5.312], [10.787, 7.903, 1.226], [8.575, 1.873, 6.921], [1.483, 1.515, 1.284], [7.035, 1.196, 10.252], [9.313, 5.422, 7.923], [7.567, 7.625, 8.443], [2.134, 4.522, 0.916], [7.707, 9.443, 6.768], [6.893, 9.334, 10.173], [8.147, 4.264, 1.052], [4.287, 1.851, 10.879], [0.618, 5.753, 6.133], [5.12, 10.14, 1.233], [4.047, 10.711, 8.928], [7.99, 4.297, 5.473], [7.466, 1.446, 3.576], [9.281, 8.74, 3.535], [3.593, 4.566, 2.725], [1.9, 8.814, 9.233], [7.083, 9.888, 4.082], [2.653, 7.741, 6.878], [5.875, 4.699, 7.836], [9.6, 1.178, 9.292], [10.595, 10.593, 2.533], [0.257, 10.28, 10.83], [4.661, 0.146, 3.988], [10.888, 5.133, 1.985], [4.191, 2.718, 4.866], [6.959, 6.072, 10.11], [10.244, 3.695, 5.831], [9.395, 3.197, 3.43], [6.156, 2.11, 7.914], [9.978, 7.591, 6.399], [2.693, 7.012, 1.584], [10.9, 3.448, 10.679], [1.698, 4.101, 4.344], [4.379, 8.398, 3.194], [8.875, 6.21, 4.261], [9.717, 1.769, 1.095], [0.949, 6.389, 10.045], [3.126, 4.406, 6.442], [5.259, 4.682, 0.496], [1.572, 1.398, 9.453], [3.715, 2.3, 7.576], [4.995, 9.296, 6.295], [6.24, 7.551, 4.931], [8.34, 6.826, 1.655], [7.491, 6.343, 6.532], [1.156, 1.819, 6.309], [2.903, 6.418, 4.374], [2.471, 9.62, 1.517], [3.069, 3.68, 9.858], [1.037, 4.077, 8.138]], "Ta": [[3.943, 3.586, 0.889], [1.445, 0.036, 2.368], [3.406, 1.553, 9.257], [8.546, 2.374, 5.102], [7.875, 2.031, 8.749], [8.772, 10.552, 3.304], [5.171, 3.301, 6.786], [10.902, 1.203, 10.609], [4.077, 8.506, 1.263], [5.374, 9.329, 4.451], [1.315, 4.538, 9.937], [6.919, 5.776, 4.592], [3.467, 8.993, 8.228], [9.531, 5.542, 6.093], [9.731, 3.601, 1.665], [1.103, 10.836, 5.916], [9.332, 8.863, 7.526], [1.851, 5.672, 2.55], [1.27, 3.684, 6.244], [0.447, 8.311, 10.434], [1.557, 7.291, 5.418], [5.522, 1.772, 3.826]], "Ti": [[7.485, 5.484, 8.426], [9.787, 7.228, 2.709], [6.659, 10.7, 0.39], [6.058, 7.774, 9.925], [6.503, 8.02, 6.894], [6.969, 5.769, 1.116], [3.576, 4.55, 4.609]]}}, "structure_relaxed_by_dft": {"cubic_cell_side_angstrom": 10.871, "positions_angstrom": {"O": [[6.437, 2.409, 5.484], [7.955, 10.488, 1.584], [5.03, 2.483, 2.203], [9.896, 8.376, 9.311], [1.838, 0.427, 4.079], [10.487, 10.172, 7.033], [6.357, 5.353, 2.873], [2.459, 10.297, 6.928], [0.607, 6.79, 3.621], [7.928, 3.755, 9.151], [5.691, 7.351, 0.917], [1.084, 9.017, 4.987], [4.132, 8.336, 10.146], [9.587, 0.716, 4.732], [5.125, 7.719, 8.146], [5.384, 4.868, 5.308], [10.767, 7.876, 1.257], [8.501, 1.856, 6.929], [1.469, 1.536, 1.275], [6.973, 1.259, 10.309], [9.302, 5.389, 7.932], [7.581, 7.615, 8.405], [2.098, 4.45, 0.911], [7.704, 9.425, 6.735], [6.846, 9.359, 10.084], [8.044, 4.206, 1.032], [4.267, 1.818, 10.815], [0.638, 5.693, 6.117], [5.064, 10.093, 1.255], [4.097, 10.676, 8.838], [7.958, 4.282, 5.493], [7.448, 1.42, 3.6], [9.236, 8.686, 3.558], [3.595, 4.524, 2.694], [1.905, 8.815, 9.179], [7.022, 9.843, 4.069], [2.65, 7.699, 6.85], [5.85, 4.695, 7.821], [9.501, 1.116, 9.273], [10.532, 10.538, 2.511], [0.265, 10.258, 10.813], [4.596, 0.16, 4.007], [10.803, 5.127, 1.971], [4.168, 2.747, 4.82], [6.967, 6.086, 10.077], [10.219, 3.659, 5.811], [9.312, 3.209, 3.419], [6.016, 2.094, 7.967], [10.011, 7.552, 6.373], [2.693, 6.941, 1.587], [10.815, 3.437, 10.603], [1.698, 4.124, 4.272], [4.307, 8.372, 3.194], [8.868, 6.171, 4.255], [9.66, 1.75, 1.107], [0.983, 6.374, 10.006], [3.152, 4.444, 6.383], [5.247, 4.663, 0.456], [1.581, 1.375, 9.398], [3.607, 2.311, 7.453], [4.956, 9.276, 6.311], [6.2, 7.523, 4.925], [8.305, 6.774, 1.657], [7.498, 6.339, 6.512], [1.157, 1.807, 6.238], [2.922, 6.41, 4.336], [2.409, 9.524, 1.398], [3.084, 3.675, 9.782], [1.061, 4.04, 8.076]], "Ta": [[3.937, 3.552, 0.863], [1.43, 0.014, 2.304], [3.411, 1.558, 9.164], [8.508, 2.36, 5.106], [7.78, 2.006, 8.745], [8.733, 10.497, 3.307], [5.118, 3.309, 6.757], [10.845, 1.226, 10.545], [4.029, 8.431, 1.263], [5.315, 9.298, 4.452], [1.314, 4.523, 9.879], [6.937, 5.77, 4.57], [3.49, 8.965, 8.173], [9.516, 5.508, 6.096], [9.647, 3.586, 1.642], [1.083, 10.787, 5.859], [9.316, 8.806, 7.521], [1.817, 5.586, 2.555], [1.307, 3.663, 6.187], [0.503, 8.309, 10.417], [1.548, 7.251, 5.396], [5.492, 1.765, 3.816]], "Ti": [[7.463, 5.469, 8.397], [9.756, 7.19, 2.688], [6.593, 10.668, 0.423], [6.047, 7.777, 9.887], [6.502, 8.016, 6.865], [6.909, 5.74, 1.113], [3.638, 4.606, 4.562]]}}, "run_times": ["melt and quench on the learned potential PET-MAD-S 1.6 (with VASP's single points, to correct its pressure), 6 runs (98 to 101 atoms): 7,292 to 8,422 s each on 4 vCPUs (AMD EPYC, Intel Xeon).", "r²SCAN+rVV10 relaxation in VASP, 6 runs (98 to 101 atoms): 774 to 6,377 s each on 16 vCPUs (AMD EPYC).", "r²SCAN response to a field in VASP, 4 runs (98 to 101 atoms): 1,862 to 3,033 s each on 16 vCPUs (AMD EPYC).", "r²SCAN+rVV10 force constants in VASP, 4 runs (98 to 101 atoms): 597 to 1,219 s each on 16 vCPUs (AMD EPYC, Intel Xeon).", "r²SCAN+rVV10 elastic constants in VASP, 6 runs (98 to 101 atoms): 972 to 1,801 s each on 16 vCPUs (AMD EPYC, Intel Xeon).", "HSE06 levels in VASP, 4 runs (98 to 101 atoms): 188 to 544 s each on 16 vCPUs (AMD EPYC, Intel Xeon).", "r²SCAN optical spectrum in VASP, 4 runs (98 to 101 atoms): 633 to 989 s each on 16 vCPUs (AMD EPYC, Intel Xeon)."]}